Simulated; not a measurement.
{"formula": "Y2Rh3GaSi4", "space_group": "P-4m2", "property": "plasma frequency and Fermi velocity", "method": {"name": "r²SCAN", "program": "The DFT code and BoltzTraP2 26.3.1", "known_error": "In our tests on 28 metals, its plasma frequencies missed the measured ones by 13% in the median and were mostly too high, most of all in the magnets Fe and FeSn, at 1.7 and 2.6 times the measured."}, "notes": ["BoltzTraP2 interpolated the bands from 315 irreducible k-points. The sums over the Fermi surface are at 300 K, without spin–orbit coupling. The plasma frequency is Drude's, unscreened. All electrons are taken to have one mean free path λ, which isn't calculated. Correlations that make electrons heavier are left out."], "structure": {"cell": {"a": 4.068, "c": 10.08}, "sites": [["Y", "2g", 0, 0.5, 0.2564], ["Rh", "1a", 0, 0, 0], ["Rh", "2g", 0, 0.5, 0.6232], ["Ga", "1b", 0.5, 0.5, 0], ["Si", "1c", 0.5, 0.5, 0.5], ["Si", "1d", 0, 0, 0.5], ["Si", "2g", 0, 0.5, 0.8556]], "relaxed_in": "r²SCAN", "starting_structure": "a calculated one from the Alexandria database"}, "values": {"plasma_frequency_eV": 4.56, "rms_fermi_velocity_1e5_m_per_s": 5.78, "resistivity_times_mean_free_path_1e-16_ohm_m2": 14.4, "lowest_plasma_frequency_eV": 2.66, "highest_plasma_frequency_eV": 5.25, "resistivity_times_mean_free_path_along_best_axis_1e-16_ohm_m2": 11.1, "resistivity_times_mean_free_path_along_worst_axis_1e-16_ohm_m2": 35.6}, "ground_state": {"method": "r²SCAN", "program": "dft", "energy_above_hull_meV_per_atom": 73, "magnetic_order": "none"}, "notes_on_the_results": {"notes": ["The plasma frequency is 5.25 eV in the ab plane and 2.66 along c, with a root mean square of 4.56. On their own k-mesh, these sums have 0.40 states per eV and atom at the Fermi level.", "The resistivity times λ is 11.1 × 10⁻¹⁶ Ω m² in the ab plane and 35.6 along c, with a harmonic mean of 14.4."]}, "run_times": {"this_property": ["r²SCAN single point with band energies (10 atoms, 256 k-points, bands at 56 k-points): 18 s on 4 vCPUs (AMD EPYC).", "r²SCAN single point with band energies, 4 runs (10 atoms, 256 k-points): from 11 s (bands at 135 k-points) to 18 s (bands at 320 k-points) on 16 vCPUs (AMD EPYC), summing to 57 s.", "BoltzTraP2, band interpolation and Boltzmann transport, 3 runs (10 atoms, 7 bands): from 5 s (56 irreducible k-points) to 7 s (315 irreducible k-points) on 4 vCPUs (Intel Xeon), summing to 17 s.", "Together these used 18 vCPU-minutes."]}}